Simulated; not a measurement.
{"formula": "C17H11MnN5S2", "space_group": "C2/c", "property": "electric field gradients and quadrupole couplings", "method": {"name": "r²SCAN+rVV10", "program": "dft", "known_error": "In our tests on 74 crystals, none a known magnet or with a U, 83 quadrupole couplings lay typically 10% from the measured ones, but small ones can be far off, and in four salts with nearly degenerate d orbitals Fe's Mössbauer splittings were mostly 1.6 to 3 times too large."}, "notes": ["The gradients are for atoms at rest. Vzz is the tensor's principal value of largest size. A coupling is the size of eQVzz/h, for the isotope's tabulated quadrupole moment Q (Stone, IAEA, INDC(NDS)-0833, 2021). A site's number counts its element's sites in the structure's order.", "The gradients are those of the magnetic state, whose order, uneven filling of the orbitals or slight distortion can give a site a gradient or an asymmetry that the structure's symmetry forbids. Where it makes a site's atoms differ, the largest is given. An NQR line leaves out the hyperfine field of that order, which would split it.", "Our tests had no ²H, and no ¹⁴N in a molecule. Where water or a CH₃, NH₃ or NH₄ group turns, a measured coupling is an average, and can be far smaller.", "The remaining notes are on the crystal's structure and ground state.", "Without a U, the gap in r²SCAN+rVV10 of a compound with moments on an open d shell can be several times too narrow.", "r²SCAN+rVV10 can choose the wrong magnetic order, or give one to a crystal that really has none."], "caution": "Some of these results are doubtful; see the notes after them.", "values": {"sites": {"Mn": {"Vzz_1e21_V_per_m2": 3.97, "asymmetry": 0.34, "Vzz_axis": "at 49° to its shortest bond (to N)", "isotope": "55Mn", "quadrupole_coupling_size_MHz": 31.7, "highest_NQR_line_MHz": 9.3}, "C1": {"Vzz_1e21_V_per_m2": 4.06, "asymmetry": 0.06}, "C2": {"Vzz_1e21_V_per_m2": 2.54, "asymmetry": 0.81}, "C3": {"Vzz_1e21_V_per_m2": 3.04, "asymmetry": 0.14}, "C4": {"Vzz_1e21_V_per_m2": 2.41, "asymmetry": 0.83}, "C5": {"Vzz_1e21_V_per_m2": 3.09, "asymmetry": 0.75}, "C6": {"Vzz_1e21_V_per_m2": -3.41, "asymmetry": 0.04}, "C7": {"Vzz_1e21_V_per_m2": 3.1, "asymmetry": 0.13}, "C8": {"Vzz_1e21_V_per_m2": 3.29, "asymmetry": 0.07}, "C9": {"Vzz_1e21_V_per_m2": 4.05, "asymmetry": 0.03}, "N1": {"Vzz_1e21_V_per_m2": -7.34, "asymmetry": 0.01, "isotope": "14N", "quadrupole_coupling_size_MHz": 3.63, "highest_NQR_line_MHz": 2.73}, "N2": {"Vzz_1e21_V_per_m2": -7.48, "asymmetry": 0.12, "isotope": "14N", "quadrupole_coupling_size_MHz": 3.7, "highest_NQR_line_MHz": 2.88}, "N3": {"Vzz_1e21_V_per_m2": -2.29, "asymmetry": 0.11, "isotope": "14N", "quadrupole_coupling_size_MHz": 1.13, "highest_NQR_line_MHz": 0.882}, "H1": {"Vzz_1e21_V_per_m2": 2.79, "asymmetry": 0.05, "isotope": "2H", "quadrupole_coupling_size_MHz": 0.193, "highest_NQR_line_MHz": 0.147}, "H2": {"Vzz_1e21_V_per_m2": 2.81, "asymmetry": 0.07, "isotope": "2H", "quadrupole_coupling_size_MHz": 0.194, "highest_NQR_line_MHz": 0.149}, "H3": {"Vzz_1e21_V_per_m2": 2.77, "asymmetry": 0.08, "isotope": "2H", "quadrupole_coupling_size_MHz": 0.192, "highest_NQR_line_MHz": 0.148}, "H4": {"Vzz_1e21_V_per_m2": 2.8, "asymmetry": 0.07, "isotope": "2H", "quadrupole_coupling_size_MHz": 0.193, "highest_NQR_line_MHz": 0.148}, "H5": {"Vzz_1e21_V_per_m2": 2.83, "asymmetry": 0.06, "isotope": "2H", "quadrupole_coupling_size_MHz": 0.195, "highest_NQR_line_MHz": 0.149}, "H6": {"Vzz_1e21_V_per_m2": 2.77, "asymmetry": 0.04, "isotope": "2H", "quadrupole_coupling_size_MHz": 0.191, "highest_NQR_line_MHz": 0.145}, "S": {"Vzz_1e21_V_per_m2": 19.9, "asymmetry": 0.04, "isotope": "33S", "quadrupole_coupling_size_MHz": 33.4, "highest_NQR_line_MHz": 16.7}}}, "structure": {"cell": {"a": 13.15, "b": 9.478, "c": 14.428, "beta": 111.81}, "sites": [["Mn", "4e", 0, 0.1543, 0.25], ["C", "4e", 0, 0.6357, 0.25], ["C", "8f", 0.0462, 0.1442, 0.8363], ["C", "8f", 0.0469, 0.2911, 0.8392], ["C", "8f", 0.0934, 0.0535, 0.9252], ["C", "8f", 0.1213, 0.1758, 0.4836], ["C", "8f", 0.132, 0.3728, 0.1738], ["C", "8f", 0.1454, 0.1064, 0.0212], ["C", "8f", 0.1739, 0.1314, 0.5815], ["C", "8f", 0.1865, 0.0126, 0.1002], ["N", "4e", 0, 0.9257, 0.25], ["N", "8f", 0.0825, 0.0861, 0.4073], ["N", "8f", 0.1028, 0.2874, 0.2182], ["H", "4e", 0, 0.5214, 0.25], ["H", "8f", 0.0823, 0.3478, 0.9091], ["H", "8f", 0.1086, 0.2871, 0.4652], ["H", "8f", 0.1541, 0.219, 0.0343], ["H", "8f", 0.2042, 0.2082, 0.641], ["H", "8f", 0.2269, 0.0517, 0.1758], ["S", "8f", 0.174, 0.4883, 0.1144]], "relaxed_in": "r²SCAN+rVV10", "starting_structure": "a measured one from the Crystallography Open Database"}, "ground_state": {"method": "r²SCAN+rVV10", "program": "dft", "energy_above_hull_meV_per_atom": 212, "magnetic_order": "ferromagnetic", "kind_of_order_is_decided_in_this_method": false}, "notes_on_the_results": {"notes": ["By Löwdin's projections, Mn's d orbitals hold 5.23 electrons, and dxy + dx²−y² − (dxz + dyz)/2 − dz² is +0.05, with z along the axis of Vzz. These counts move charge from anions to cations, so they compare only between sites with like neighbours, and to about 0.03 electron. A positive imbalance makes Vzz more positive, but uneven p orbitals, which aren't counted, often outweigh it.", "Where the asymmetry is near 1, Vzz's sign and axis say little.", "The remaining notes are on the crystal's structure and ground state.", "Its volume ends 7% smaller than in the measured structure from which it began. The calculation leaves out thermal and zero-point expansion.", "The magnetic order is undecided, since the lowest states are too close to rank with confidence. The spins lie 7.8 Å or more apart and hardly couple, so they would be paramagnetic at all but the lowest temperatures.", "The gap depends on the order: in r²SCAN+rVV10 and on the same k-points, another state, with opposed spins and no net moment, has a gap that is 0.14 eV wider."]}, "run_times": {"this_property": ["r²SCAN+rVV10 single point with electric field gradients (72 atoms, 48 k-points, spin-polarised): 2.1 min on 16 vCPUs (Intel Xeon).", "r²SCAN+rVV10 single point (72 atoms, 48 k-points, spin-polarised): 2.6 min on 16 vCPUs (Intel Xeon).", "Together these used 75 vCPU-minutes."]}}